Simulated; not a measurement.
{"formula": "V2CrFe", "space_group": "P4/mmm", "property": "magnetic ground state among collinear orders", "method": {"name": "r²SCAN", "program": "dft", "known_error": "On metals of V to Ni other than oxides and halides in our tests, it told rightly whether a magnet has a net moment or is an antiferromagnet in 82 of 96, made strong magnets' net moments 14% too large on average, and gave moments to 13 of 22 that have no magnetic order. Its competing phases and elements may have used any of our builds. Put on one zero, their energies agreed within 0.13 meV per atom in nine of ten, but about one magnetic run in fifty ended in another state."}, "notes": ["The moments are spins alone, and a site's is that within a sphere whose radius is about 0.4 of its atom's shortest bond.", "Moments that are too large can reverse the polarisation's sign, as they do in iron.", "In our tests r²SCAN made most magnetic metals' net moments too large, a few by over half. A weak moment can be several times too large, and even a large one may not be real."], "caution": "Some of these results are doubtful; see the notes after them.", "structure": {"cell": {"a": 2.954, "c": 5.816}, "sites": [["V", "2g", 0, 0, 0.2502], ["Cr", "1c", 0.5, 0.5, 0], ["Fe", "1d", 0.5, 0.5, 0.5]], "relaxed_in": "r²SCAN", "starting_structure": "a calculated one from the Open Quantum Materials Database"}, "values": {"magnetic_order": "ferrimagnetic", "kind_of_order_is_decided_in_this_method": true, "net_moment_μB_per_formula_unit": 0.59, "magnetisation_T": 0.14, "site_moments_μB": {"V": -1.41, "Cr": 1.71, "Fe": 2.29}, "spin_polarisation_at_fermi_level_percent": -6, "list_of_orders": [{"order": "the ground state's order (spins opposed in all of the Fe–V pairs at 2.54 Å, none of the Cr–Cr pairs at 2.95 Å, none of the Fe–Fe pairs at 2.95 Å and none at 5.82 Å)", "energy_meV_per_magnetic_atom": 0}, {"order": "spins opposed in half of the Fe–Fe pairs at 2.95 Å and all at 5.82 Å (no moment on V, no moment on Cr and 1.4 μB on Fe)", "energy_meV_per_magnetic_atom": 114}, {"order": "spins opposed in half of the Cr–Cr pairs at 2.95 Å, half of the Fe–Fe pairs at 2.95 Å and none at 5.82 Å (no moment on V, 0.2 μB on Cr and 1.3 μB on Fe)", "energy_meV_per_magnetic_atom": 114}]}, "ground_state": {"method": "r²SCAN", "program": "dft", "energy_above_hull_meV_per_atom": 0}, "notes_on_the_results": {"notes": ["By their coarse meshes of k-points, the list's energies can be several meV off.", "The polarisation is averaged over about 0.1 eV, and is negative since it favours the minority spin.", "Spins are opposed in all of the Fe–V pairs at 2.54 Å and in all of the Cr–V pairs at 2.55 Å.", "This is the lowest state found from 24 collinear starts. The list's distances and energies, per V or Cr or Fe atom, are from rougher runs with fewer k-points, on the structure relaxed from parallel spins. Some spins of a parallel start turned over by themselves, so there is no relaxed parallel state to compare with. The list leaves out further states, from +124 up."]}}